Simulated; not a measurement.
{"formula": "Rb3Zn2NiF9", "space_group": "P-3m1", "property": "band gap", "method": {"name": "HSE06, without phonons or spin–orbit coupling", "program": "dft", "known_error": "In our tests on 44 magnetic insulators of 3d metals, HSE06 missed the measured gap, mostly an edge of absorption, by 0.7 eV on average, and was usually too wide."}, "notes": ["Whether the gap is direct is judged in the zone of the magnetic cell, which is twice as large as the crystal's primitive cell and folds its bands.", "Excitations within a partly filled d shell can absorb light far below this gap.", "The remaining notes are on the crystal's structure and ground state.", "r²SCAN+U can choose the wrong magnetic order, or give one to a crystal that really has none."], "structure": {"cell": {"a": 5.792, "c": 7.094}, "sites": [["Rb", "1a", 0, 0, 0], ["Rb", "2d", "1/3", "2/3", 0.3339], ["Zn", "2d", "1/3", "2/3", 0.8324], ["Ni", "1b", 0, 0, 0.5], ["F", "3e", 0.5, 0, 0], ["F", "6i", 0.1659, 0.8341, 0.6656]], "relaxed_in": "r²SCAN+U (U = 2.4 eV on Ni)", "starting_structure": "a calculated one from the Alexandria database"}, "values": {"band_gap_eV": 6.32, "gap_type": "indirect", "least_direct_gap_eV": 6.36, "sizes_of_the_largest_moments_within_atomic_spheres_μB": {"Ni": 1.77}}, "ground_state": {"method": "r²SCAN+U", "program": "dft", "energy_above_hull_meV_per_atom": 2, "band_gap_eV": 4.77, "magnetic_order": "antiferromagnetic"}, "run_times": {"this_property": ["HSE06 single point with band energies (30 atoms, 16 k-points, bands at 6 k-points, spin-polarised): 63 s on 16 vCPUs (AMD EPYC)."]}}